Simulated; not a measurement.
{"formula": "PtSb2", "space_group": "Pa-3", "property": "a U for most anions' p and metals' d shells, and the gap", "method": {"name": "ACBN0, starting from the crystal as relaxed in HSE06", "program": "Octopus 16.4; Quantum ESPRESSO 7.5", "run_in": "PBEsol+U by ACBN0", "as_run": ["Octopus calculated a U, less its J, for each shell below, from its own orbitals and occupations by ACBN0, self-consistently in PBEsol, without spin or spin–orbit coupling and with no atom moved."], "in_general": "ACBN0 gives most anions' p shells and most metals' filled or filling d shells a U, from their Hartree–Fock energy, self-consistently in PBEsol without spin–orbit coupling. Its orbitals aren't orthogonalised, which can change gaps by 1 eV. A magnet starts from its ground state's order, and its orbitals' states aren't searched. On 67 crystals, four magnetic, our tests missed measured gaps by 0.5 eV on average, and by up to 2.4. Octopus calculates the U's and the bands, and Quantum ESPRESSO checks the gap with the same U's. Our own scripts read the gaps from them."}, "notes": ["Octopus calculated a U, less its J, for each shell below, from its own orbitals and occupations by ACBN0, self-consistently in PBEsol, without spin or spin–orbit coupling and with no atom moved.", "The band edges were sought on the k-mesh, and at the ground state's own edges and nearest valleys.", "No p shell gets a U in this crystal, so a gap between s and p bands stays about as narrow as in plain PBEsol."], "structure": {"cell": {"a": 6.464}, "sites": [["Pt", "4a", 0, 0, 0], ["Sb", "8c", 0.3755, 0.3755, 0.3755]], "relaxed_in": "HSE06", "starting_structure": "a measured one from the Crystallography Open Database"}, "values": {"band_gap_by_ACBN0_in_eV": null, "mean_U_of_the_most_electronegative_anion's_p_shell_by_ACBN0_in_eV": null}, "notes_on_the_results": {"notes": ["Warning: ACBN0 is not settled, since Quantum ESPRESSO, which checks each of its gaps with the same U's, couldn't complete that here. So the values below may be far off, and don't count as results.", "Hubbard U: Pt 5d 5.76 and Sb 4d 18.27 eV. No other shell gets one. A state counts towards a U by its share on that shell, so the U is smaller, often by half, where the shell's band mixes with another.", "Band gap: those U's give none."]}, "run_times": {"this_calculation": ["Octopus, PBEsol ACBN0 self-consistent DFT+U ground state with a second run without U (12 atoms, 4×4×4 k-mesh, 38×38×38 real-space grid): 60 min on 32 vCPUs (Intel Xeon)."]}}